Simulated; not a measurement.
{"formula": "CePtGa", "space_group": "Pnma", "property": "magnetic ground state among collinear orders", "method": {"name": "r²SCAN", "program": "dft", "known_error": "On compounds of Ce, Yb and the actinides in our tests, it told rightly whether a magnet has a net moment or is an antiferromagnet in 29 of 41, and gave moments to 30 of 43 that have no magnetic order."}, "notes": ["The moments are spins alone, and a site's is that within a sphere whose radius is about 0.4 of its atom's shortest bond.", "The values with spin–orbit coupling rest on a further run, with no atom moved and the spins started along c. All the others leave it out. A small change in Ce's spin doesn't show that the coupling matters little.", "The polarisation is averaged over about 0.1 eV.", "r²SCAN leaves the 4f electron of trivalent Ce at the Fermi level, which can make an insulator a metal. A partly filled 4f shell has several states in r²SCAN, and a calculation can end in one that is up to 0.1 eV per atom above the lowest.", "r²SCAN can give a metal moments that are too large, or that the real one lacks, and can choose the wrong order.", "The moment on Ce is the spin alone, without the orbital moment, which opposes the spin and is usually larger."], "caution": "Some of these results are doubtful; see the notes after them.", "structure": {"cell": {"a": 7.143, "b": 4.497, "c": 7.752}, "sites": [["Ce", "4c", 0.0195, 0.25, 0.2], ["Pt", "4c", 0.2812, 0.25, 0.9045], ["Ga", "4c", 0.1692, 0.25, 0.5771]], "relaxed_in": "r²SCAN", "starting_structure": "a calculated one from the Materials Project"}, "values": {"magnetic_order": "ferromagnetic", "kind_of_order_is_decided_in_this_method": false, "net_moment_μB_per_formula_unit": 1.06, "magnetisation_T": 0.2, "site_moments_μB": {"Ce": 0.9}, "spin_polarisation_at_fermi_level_percent": 50, "with_spin_orbit": {"sizes_of_spin_moments_μB": {"Ce": 0.87}, "net_spin_moment_μB_per_formula_unit": 1.01}, "without_it_on_the_same_k_points": {"sizes_of_spin_moments_μB": {"Ce": 0.89}, "net_spin_moment_μB_per_formula_unit": 1.03}, "list_of_orders": [{"order": "parallel spins", "energy_meV_per_magnetic_atom": 0}, {"order": "spins opposed in half of the Ce–Ce pairs at 3.65 Å and half at 3.84 Å", "energy_meV_per_magnetic_atom": 4.2}, {"order": "spins opposed in none of the Ce–Ce pairs at 3.65 Å and all at 3.84 Å", "energy_meV_per_magnetic_atom": 4.4}, {"order": "spins opposed in all of the Ce–Ce pairs at 3.65 Å and half at 3.84 Å", "energy_meV_per_magnetic_atom": 4.9}]}, "measured": ["The measured magnetic order is antiferromagnetic, by magnetic susceptibility, at low temperature (Adroja et al., Physica B: Condensed Matter, 1996).", "A real order can be non-collinear, or repeat over a longer distance than any of the few arrangements that are calculated."], "ground_state": {"method": "r²SCAN", "program": "dft", "energy_above_hull_meV_per_atom": 0}, "notes_on_the_results": {"notes": ["By their coarse meshes of k-points, the list's energies can be several meV off.", "Learned potentials relaxed some other structures of this formula and put them higher, and DFT didn't calculate them, so one may still be lower.", "The magnetic order is undecided, since the lowest states are too close to rank with confidence. The values are for one of them.", "This is the lowest state found from 11 collinear starts. The list's distances and energies, per Ce, are from rougher runs with fewer k-points, on the structure relaxed from parallel spins. The list leaves out further states, from +5.0 up."]}}